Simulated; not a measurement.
{"formula": "KTlReBr6", "space_group": "P-31c", "property": "electric field gradients and quadrupole couplings", "method": {"name": "r²SCAN+rVV10", "program": "dft", "known_error": "In our tests on 74 crystals, none a known magnet or with a U, 83 quadrupole couplings lay typically 10% from the measured ones, but small ones can be far off, and in four salts with nearly degenerate d orbitals Fe's Mössbauer splittings were mostly 1.6 to 3 times too large."}, "notes": ["The gradients are for atoms at rest. Vzz is the tensor's principal value of largest size. A coupling is the size of eQVzz/h, for the isotope's tabulated quadrupole moment Q (Stone, IAEA, INDC(NDS)-0833, 2021). The gradients are calculated with harder PAW data than usual, which can change the gradients at elements other than Re by about a tenth.", "Spin–orbit coupling is left out, which can move the gradients at and beside Tl and Re. In our tests it moved some heavy elements' by next to nothing, and Bi's in Bi₂Se₃ by over half.", "The gradients are those of the magnetic state, whose order, uneven filling of the orbitals or slight distortion can give a site a gradient or an asymmetry that the structure's symmetry forbids. Where it makes a site's atoms differ, the largest is given. An NQR line leaves out the hyperfine field of that order, which would split it.", "The remaining notes are on the crystal's structure and ground state.", "Without a U, the gap in r²SCAN+rVV10 of a compound with moments on an open d shell can be several times too narrow.", "With spin–orbit coupling a gap in r²SCAN+rVV10 is usually too narrow, so it needn't be nearer the real one than the gap without.", "The magnetic orders were compared without spin–orbit coupling, which is strong on Re, and can change which is lowest.", "r²SCAN+rVV10 can choose the wrong magnetic order, or give one to a crystal that really has none."], "values": {"sites": {"K": {"Vzz_1e21_V_per_m2": 1.12, "asymmetry": 0.0, "isotope": "39K", "quadrupole_coupling_size_MHz": 1.63, "highest_NQR_line_MHz": 0.813}, "Tl": {"Vzz_1e21_V_per_m2": 4.15, "asymmetry": 0.0}, "Re": {"Vzz_1e21_V_per_m2": -0.152, "asymmetry": 0.0, "Vzz_axis": "along c", "isotope": "187Re", "quadrupole_coupling_size_MHz": 7.11, "highest_NQR_line_MHz": 2.13}, "Br": {"Vzz_1e21_V_per_m2": 33.9, "asymmetry": 0.17, "isotope": "79Br", "quadrupole_coupling_size_MHz": 253, "highest_NQR_line_MHz": 127}}}, "structure": {"cell": {"a": 7.769, "c": 11.914}, "sites": [["K", "2c", "1/3", "2/3", 0.25], ["Tl", "2b", 0, 0, 0], ["Re", "2d", "2/3", "1/3", 0.25], ["Br", "12i", 0.0694, 0.4028, 0.627]], "relaxed_in": "r²SCAN+rVV10", "starting_structure": "a calculated one from the Alexandria database"}, "ground_state": {"method": "r²SCAN+rVV10", "program": "dft", "energy_above_hull_meV_per_atom": 90, "magnetic_order": "antiferromagnetic"}, "notes_on_the_results": {"notes": ["By Löwdin's projections, Re's d orbitals hold 5.41 electrons, and dxy + dx²−y² − (dxz + dyz)/2 − dz² is +0.01, with z along the axis of Vzz. These counts move charge from anions to cations, so they compare only between sites with like neighbours, and to about 0.03 electron. A positive imbalance makes Vzz more positive, but uneven p orbitals, which aren't counted, often outweigh it."]}, "run_times": {"this_property": ["r²SCAN+rVV10 single point with electric field gradients (18 atoms, 81 k-points, spin-polarised, 800 eV cutoff): 3.0 min on 16 vCPUs (Intel Xeon).", "r²SCAN+rVV10 single point (18 atoms, 81 k-points, spin-polarised): 61 s on 16 vCPUs (Intel Xeon).", "Together these used 64 vCPU-minutes."]}}